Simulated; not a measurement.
{"formula": "Sr3(PO4)2", "space_group": "R-3m", "property": "the elastic constants, and the bulk, shear and Young's moduli", "method": {"name": "small strains, starting from the crystal as relaxed in LDA", "program": "our DFT code", "run_in": "LDA", "as_run": ["Our DFT code strained the relaxed crystal, in LDA."], "in_general": "The cell is strained slightly along each independent direction, its atoms are relaxed, and the elastic constants are read from the stresses, in the ground state's own method and magnetic order. The moduli are Hill's means for a dense polycrystal at 0 K. They say how a perfect crystal gives at first, and nothing of when it yields or breaks. Our DFT code, VASP or ABINIT gives the forces and stresses, and our own scripts fit the constants to them. Outside our DFT code they also relax the atoms, and they correct VASP's stress for its cutoff."}, "notes": ["Our DFT code strained the relaxed crystal, in LDA."], "values": {"bulk_modulus_in_GPa": 110, "shear_modulus_in_GPa": 56, "Young's_modulus_in_GPa": 144}, "structure": {"cell": {"a": 5.293, "c": 19.469}, "sites": [["Sr", "3a", 0, 0, 0], ["Sr", "6c", 0, 0, 0.2057], ["P", "6c", 0, 0, 0.4068], ["O", "6c", 0, 0, 0.3283], ["O", "18h", 0.1583, 0.8417, 0.5662]], "relaxed_in": "LDA", "starting_structure": "a measured one from the Crystallography Open Database"}, "notes_on_the_results": {"notes": ["Elastic constants in GPa (atoms relaxed under strains of about 1%, x along a and y in the plane of a and b): C₁₁ = 175, C₁₂ = 71.4, C₁₃ = 67.5, C₃₃ = 237, C₄₄ = 54.6, C₁₄ = −8.7.", "A polycrystal, by Hill's mean: bulk modulus 110 GPa, shear modulus 56.2 GPa, Young's modulus 144 GPa, Poisson's ratio 0.28."]}, "run_times": {"this_calculation": ["Our DFT code, LDA relaxation in a fixed cell for the elastic constants, 4 runs (13 atoms, 196 k-points, 5 steps): 7 to 11 s each on 16 vCPUs, summing to 39 s.", "Our DFT code, LDA relaxation in a fixed cell for the elastic constants (13 atoms, 196 k-points, 1 step): 7 s on 4 vCPUs (AMD EPYC).", "Together these used 11 vCPU-minutes."]}}